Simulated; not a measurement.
{"formula": "DyPo", "space_group": "Fm-3m", "property": "plasma frequency and Fermi velocity", "method": {"name": "r²SCAN+rVV10", "program": "Our DFT code and BoltzTraP2 26.3.1", "known_error": "In our tests on 28 metals, its plasma frequencies missed the measured ones by 13% in the median and were mostly too high, most of all in the magnets Fe and FeSn, at 1.7 and 2.6 times the measured."}, "notes": ["BoltzTraP2 interpolated the bands from 120 irreducible k-points. The sums over the Fermi surface are at 300 K, without spin–orbit coupling. The plasma frequency is Drude's, unscreened. All electrons are taken to have one mean free path λ, which isn't calculated. Correlations that make electrons heavier are left out.", "The remaining notes are on the crystal's structure and ground state.", "A real form can lie above another if it is made at high pressure or temperature. DFT can also misrank two forms, as r²SCAN puts rutile above anatase, and hcp Co above bcc.", "Nearly all the compounds of Po from which the hull is built are copies of like elements' compounds, so a missing competing phase is likelier than usual.", "Dy is calculated as trivalent, with its 4f electrons held in the core, so their moment and levels are left out. Its PAW file is pslibrary's, regenerated with an added f projector that was set by agreement with VASP.", "The ground state's values with spin–orbit coupling are our DFT code's without it, plus the changes that VASP finds in r²SCAN, since our DFT code can't add it with our PAW files that hold 4f electrons in the core."], "structure": {"cell": {"a": 6.268}, "sites": [["Dy", "4a", 0, 0, 0], ["Po", "4b", 0.5, 0.5, 0.5]], "relaxed_in": "r²SCAN+rVV10", "starting_structure": "a measured one from the Crystallography Open Database"}, "values": {"plasma_frequency_eV": 5.59, "rms_fermi_velocity_1e5_m_per_s": 7.53, "resistivity_times_mean_free_path_1e-16_ohm_m2": 12.6}, "ground_state": {"method": "r²SCAN+rVV10", "program": "our DFT code", "energy_above_hull_meV_per_atom": 74, "magnetic_order_without_4f_moments": "none"}, "notes_on_the_results": {"notes": ["On their own k-mesh, these sums have 0.65 states per eV and atom at the Fermi level.", "The remaining notes are on the crystal's structure and ground state.", "The crystal lies 74 meV per atom above another structure of this formula, one built by analogy with a form of YTe, in space group P-6m2."]}, "run_times": {"this_property": ["Our DFT code, r²SCAN+rVV10 single point with band energies, 3 runs (2 atoms, 9×9×9 k-mesh): from 5 s (bands at 56 k-points) to 10 s (bands at 320 k-points) on 4 vCPUs (AMD EPYC), summing to 21 s.", "BoltzTraP2, band interpolation and Boltzmann transport, 2 runs (2 atoms, 6 bands): 11 s (56 irreducible k-points) and 12 s (120 irreducible k-points) on 4 vCPUs (Intel Xeon).", "Together these used 2.9 vCPU-minutes."]}}